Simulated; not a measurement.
{"formula": "MgHgSn2As4", "space_group": "I-4", "property": "point defect", "of": {"defect": "O on As's site"}, "method": {"name": "HSE06 supercell at one k-point, with the atoms held where r²SCAN+rVV10 left them after a search in PBEsol, and corrected for its size", "program": "VASP 6.6.1, with our DFT code for the band gap and the permittivities, and pydefect 0.10.1 for the correction"}, "notes": ["Charges from +1 to −1 were calculated, in a supercell of 48 atoms whose images lie 11.3 Å apart. There, at one mean-value k-point, away from Γ, VASP relaxed twelve defect structures with PBEsol, and then, with r²SCAN+rVV10, the best at each charge that the defect held. A relaxation stops, often at its first step in the second functional, once it is predicted to gain under 4 meV more in the first or 8 meV in the second, and that gain is counted. One that runs out of steps may have up to 50 meV left. The size correction (after Kumagai and Oba) uses a static permittivity of 15.8 to 17.1 by axis, from our DFT code's perturbation theory with r²SCAN. That functional gives this crystal a direct gap of only 0.19 eV, so the permittivity is a rough one, from a coarse k-mesh that avoids the points of high symmetry.", "A shallow level's depth isn't the hybrid's own, since the model takes its mass and permittivity from the study in r²SCAN.", "The remaining notes are on the crystal's structure and ground state.", "The ground state's two gaps alone don't show whether spin–orbit coupling has inverted the bands."], "caution": "Some of these results are doubtful; see the notes after them.", "structure": {"cell": {"a": 6.095, "c": 11.921}, "sites": [["Mg", "2a", 0, 0, 0], ["Hg", "2c", 0, 0.5, 0.25], ["Sn", "2b", 0, 0, 0.5], ["Sn", "2d", 0, 0.5, 0.75], ["As", "8g", 0.2467, 0.2518, 0.8766]], "relaxed_in": "r²SCAN+rVV10", "starting_structure": "a calculated one from the Open Quantum Materials Database"}, "values": {"host_band_gap_eV": 0.46, "stable_charges": [1, 0], "transition_levels": [{"charges": "+1/0", "above_valence_band_eV": 0.46, "below_conduction_band_eV": 0.0, "kind": "shallow donor"}]}, "ground_state": {"method": "r²SCAN+rVV10", "program": "our DFT code", "energy_above_hull_meV_per_atom": 13, "magnetic_order": "none"}, "notes_on_the_results": {"notes": ["VASP then ran HSE06 on three of the defect's structures and on the perfect cell, with the atoms held. Those are the states that were stable in r²SCAN or might become so, and the hybrid hasn't tested any other charge. The valence-band top is the perfect cell's highest level, moved by r²SCAN's step from its k-point to the true top, and the gap of 0.5 eV is HSE06's by our DFT code. These values leave out spin–orbit coupling, which narrows the ground state's gap by 0.09 eV.", "As the Fermi level rises through the gap, the defect's charge goes from +1 to 0. (+1/0) is shallow: no deeper state of its electron was found, and a hydrogen-like model with a calculated band mass of 0.056 free-electron masses binds it by under 0.01 eV. No negative state was found to be stable in the gap (though the crossing (+1/−1) lies only 0.37 eV inside the conduction band).", "Counting from the valence-band top, the study from r²SCAN+rVV10's energies, in the same gap, has (+1/0) shallow, under 0.01 eV from the conduction-band bottom by a hydrogen-like model.", "At a charge of +1, it has 1 Mg at 2.01 Å and 2 Sn at 2.16 Å, where As had 1 Mg at 2.60 Å, 2 Sn at 2.61 Å and 1 Hg at 2.65 Å (of which 1 Hg is now 3.84 Å away), and lies 0.7 Å off the site.", "With so narrow a gap in r²SCAN the bands are far from parabolic, so the band mass is rough, and so is a shallow level's depth. Only the nearest neighbours are listed, so longer bonds may be left out.", "The remaining notes are on the crystal's structure and ground state.", "In r²SCAN+rVV10, a gap as narrow as this crystal's is often half the real one, or less."], "on_the_method": {"known_error": "Twenty donors' levels were 0.13 eV from measured ones on average, but the eight deeper than 0.1 eV were 0.3 off and the worst 1.2."}}, "run_times": {"this_property": ["Our DFT code, r²SCAN single point, 2 runs (8 atoms): 10 s (4×4×4 k-mesh) and 21 s (200 k-points) on 4 vCPUs (Intel Xeon Platinum 8259CL).", "Our DFT code, r²SCAN single point with band energies, 3 runs (8 atoms, 5×5×5 k-mesh): from 15 s (bands at 3 k-points) to 30 s (bands at 97 k-points) on 4 vCPUs (Intel Xeon), summing to 62 s.", "Our DFT code, HSE06 single point (8 atoms, 75 k-points): 71 s on 16 vCPUs (AMD EPYC).", "Our DFT code, HSE06 single point with band energies (8 atoms, 75 k-points, bands at 3 k-points): 2.0 min on 16 vCPUs (AMD EPYC).", "Our DFT code, r²SCAN single point with band energies (8 atoms, 75 k-points, bands at 4 k-points): 12 s on 4 vCPUs (AMD EPYC).", "Our DFT code, r²SCAN DFPT permittivity and Born charges with their ground state (8 atoms, 4×4×4 k-mesh): 3.4 min on 16 vCPUs (AMD EPYC).", "Our DFT code, r²SCAN DFPT Γ-point phonons with their ground state (8 atoms, 4×4×4 k-mesh): 11 min on 16 vCPUs (AMD EPYC).", "pydefect, finite-size charge corrections, 16 runs: 2 to 4 s each on 4 vCPUs, summing to 41 s.", "Its runs, timed or not, include those on the perfect crystal, and the semilocal search for the defect's structures."]}}